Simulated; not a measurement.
{"series": "on α-cristobalite SiO₂(101) with 4.9 single silanols per nm²: first BBr₃ binds at O–H and loses Br as HBr; and in this step HY replaces the grafted group's Br with Y, releasing HBr", "what_changes": "the molecule HY", "about": "These values are gathered from the members' own records, and the series may have further members that aren't given here. A pair of members is compared in the methods that have both. The methods disagree on it if two put it in opposite orders, each by more than any stated margin, and it's otherwise too close to tell if one is within that margin. Signs are counted likewise. A percentage is null where the mean size is within the margin. Agreement between methods doesn't show that they're right.", "quantities": [{"quantity": "the barrier from the lowest earlier minimum on the surface to the saddle, in eV", "methods_and_checks": ["Plane-wave PAW DFT on slabs in VASP 6.6.1, with no zero-point terms. A learned potential proposed the structures, r²SCAN+rVV10 converged them, and any other method is a single point on those. This sort of step missed our check against measurements. Against 4 measured apparent activation energies, of silanes with silica's OH and of water with Al–CH₃, with zero-point terms added, r²SCAN+rVV10 was off by 0.27 eV on average (31% of their mean size), and too low in 2. On the same structures the error was 0.26 eV (30%) in HSE06-D3(BJ), 0.28 eV (33%) in rev-vdW-DF2, 0.48 eV (56%) in RPBE. Of 5 differences over 0.3 eV between those cases, r²SCAN+rVV10 had the right sign in 3, and was off by 0.45 eV (55%) on average. One reference was measured in supercritical CO₂, and one is our slope through two measured rates. No barrier of a metal precursor, or on a nitride, was checked. As a rough test of energies, one molecule's ligand exchanges in r²SCAN+rVV10 released this share of a whole cycle's measured heat, which includes the film's condensation: 72% for Al₂O₃. These checks, and any counts of repeated searches, are from calculations in our DFT code, another code. On our DFT code's structures for 81 cases, VASP's barriers and energies differed from that code's by a mean 0.016 eV in r²SCAN+rVV10 (1.4% of their mean size), by 0.009 eV or less in HSE06-D3(BJ) and RPBE (under 1%), and by 0.031 eV in rev-vdW-DF2 (3%). In the 38 quickest of 64 cases that were repeated whole, r²SCAN+rVV10's values differed by a median 0.013 eV (1%). But three of those searches ended with another path or site, and had values up to fourfold, or 1.5 eV, apart. RPBE has no dispersion term, so can put a state that dispersion binds, as it does a large adsorbed molecule, far too high. The methods' agreement is therefore also counted without it. A value “on a cluster” is a hybrid's on the slab, corrected to the named method on a cluster that is cut from it, and so isn't independent of that hybrid's."], "members": [{"member": "H₂O", "r²SCAN+rVV10": 0.43, "CCSD(T) on a cluster": 0.63, "HSE06-D3(BJ)": 0.49, "rev-vdW-DF2": 0.4, "RPBE": 0.35, "ωB97M-V on a cluster": 0.61}, {"member": "NH₃", "r²SCAN+rVV10": 0.97, "CCSD(T) on a cluster": 1.21, "HSE06-D3(BJ)": 1.04, "rev-vdW-DF2": 0.94, "RPBE": 0.82, "ωB97M-V on a cluster": 1.17}], "agreement": {"margin": 0.03, "all methods but CCSD(T) on a cluster and RPBE and ωB97M-V on a cluster": {"on_each_member's_sign": {"agree": 2, "disagree": 0}, "on_each_pair's_order": {"agree": 1, "disagree": 0}}, "all methods": {"on_each_member's_sign": {"agree": 2, "disagree": 0}, "on_each_pair's_order": {"agree": 1, "disagree": 0}}, "HSE06-D3(BJ) against r²SCAN+rVV10": {"on_each_member's_sign": {"agree": 2, "disagree": 0}, "on_each_pair's_order": {"agree": 1, "disagree": 0}, "mean_difference": 0.065, "mean_absolute_difference_as_percent_of_the_mean_size": 9.3, "mean_absolute_difference_in_changes_between_members_as_percent_of_their_mean_size": 1.9}, "rev-vdW-DF2 against r²SCAN+rVV10": {"on_each_member's_sign": {"agree": 2, "disagree": 0}, "on_each_pair's_order": {"agree": 1, "disagree": 0}, "mean_difference": -0.03, "mean_absolute_difference_as_percent_of_the_mean_size": 4.3, "mean_absolute_difference_in_changes_between_members_as_percent_of_their_mean_size": 0.0}, "CCSD(T) on a cluster against r²SCAN+rVV10": {"on_each_member's_sign": {"agree": 2, "disagree": 0}, "on_each_pair's_order": {"agree": 1, "disagree": 0}, "mean_difference": 0.22, "mean_absolute_difference_as_percent_of_the_mean_size": 31.4, "mean_absolute_difference_in_changes_between_members_as_percent_of_their_mean_size": 7.4}, "RPBE against r²SCAN+rVV10": {"on_each_member's_sign": {"agree": 2, "disagree": 0}, "on_each_pair's_order": {"agree": 1, "disagree": 0}, "mean_difference": -0.115, "mean_absolute_difference_as_percent_of_the_mean_size": 16.4, "mean_absolute_difference_in_changes_between_members_as_percent_of_their_mean_size": 13.0}, "ωB97M-V on a cluster against r²SCAN+rVV10": {"on_each_member's_sign": {"agree": 2, "disagree": 0}, "on_each_pair's_order": {"agree": 1, "disagree": 0}, "mean_difference": 0.19, "mean_absolute_difference_as_percent_of_the_mean_size": 27.1, "mean_absolute_difference_in_changes_between_members_as_percent_of_their_mean_size": 3.7}}}, {"quantity": "the largest rise on the whole way from the reactants to the products, any desorption included, in eV", "methods_and_checks": ["Plane-wave PAW DFT on slabs in VASP 6.6.1, with no zero-point terms. A learned potential proposed the structures, r²SCAN+rVV10 converged them, and any other method is a single point on those. This sort of step missed our check against measurements. Against 4 measured apparent activation energies, of silanes with silica's OH and of water with Al–CH₃, with zero-point terms added, r²SCAN+rVV10 was off by 0.27 eV on average (31% of their mean size), and too low in 2. On the same structures the error was 0.26 eV (30%) in HSE06-D3(BJ), 0.28 eV (33%) in rev-vdW-DF2, 0.48 eV (56%) in RPBE. Of 5 differences over 0.3 eV between those cases, r²SCAN+rVV10 had the right sign in 3, and was off by 0.45 eV (55%) on average. One reference was measured in supercritical CO₂, and one is our slope through two measured rates. No barrier of a metal precursor, or on a nitride, was checked. As a rough test of energies, one molecule's ligand exchanges in r²SCAN+rVV10 released this share of a whole cycle's measured heat, which includes the film's condensation: 72% for Al₂O₃. These checks, and any counts of repeated searches, are from calculations in our DFT code, another code. On our DFT code's structures for 81 cases, VASP's barriers and energies differed from that code's by a mean 0.016 eV in r²SCAN+rVV10 (1.4% of their mean size), by 0.009 eV or less in HSE06-D3(BJ) and RPBE (under 1%), and by 0.031 eV in rev-vdW-DF2 (3%). In the 38 quickest of 64 cases that were repeated whole, r²SCAN+rVV10's values differed by a median 0.013 eV (1%). But three of those searches ended with another path or site, and had values up to fourfold, or 1.5 eV, apart. RPBE has no dispersion term, so can put a state that dispersion binds, as it does a large adsorbed molecule, far too high. The methods' agreement is therefore also counted without it. A value “on a cluster” is a hybrid's on the slab, corrected to the named method on a cluster that is cut from it, and so isn't independent of that hybrid's."], "members": [{"member": "H₂O", "r²SCAN+rVV10": 0.56, "CCSD(T) on a cluster": 0.63, "HSE06-D3(BJ)": 0.62, "rev-vdW-DF2": 0.5, "RPBE": 0.35, "ωB97M-V on a cluster": 0.61}, {"member": "NH₃", "r²SCAN+rVV10": 1.14, "CCSD(T) on a cluster": 1.21, "HSE06-D3(BJ)": 1.19, "rev-vdW-DF2": 1.08, "RPBE": 0.82, "ωB97M-V on a cluster": 1.17}], "agreement": {"margin": 0.03, "all methods but CCSD(T) on a cluster and RPBE and ωB97M-V on a cluster": {"on_each_member's_sign": {"agree": 2, "disagree": 0}, "on_each_pair's_order": {"agree": 1, "disagree": 0}}, "all methods": {"on_each_member's_sign": {"agree": 2, "disagree": 0}, "on_each_pair's_order": {"agree": 1, "disagree": 0}}, "HSE06-D3(BJ) against r²SCAN+rVV10": {"on_each_member's_sign": {"agree": 2, "disagree": 0}, "on_each_pair's_order": {"agree": 1, "disagree": 0}, "mean_difference": 0.055, "mean_absolute_difference_as_percent_of_the_mean_size": 6.5, "mean_absolute_difference_in_changes_between_members_as_percent_of_their_mean_size": 1.7}, "rev-vdW-DF2 against r²SCAN+rVV10": {"on_each_member's_sign": {"agree": 2, "disagree": 0}, "on_each_pair's_order": {"agree": 1, "disagree": 0}, "mean_difference": -0.06, "mean_absolute_difference_as_percent_of_the_mean_size": 7.1, "mean_absolute_difference_in_changes_between_members_as_percent_of_their_mean_size": 0.0}, "CCSD(T) on a cluster against r²SCAN+rVV10": {"on_each_member's_sign": {"agree": 2, "disagree": 0}, "on_each_pair's_order": {"agree": 1, "disagree": 0}, "mean_difference": 0.07, "mean_absolute_difference_as_percent_of_the_mean_size": 8.2, "mean_absolute_difference_in_changes_between_members_as_percent_of_their_mean_size": 0.0}, "RPBE against r²SCAN+rVV10": {"on_each_member's_sign": {"agree": 2, "disagree": 0}, "on_each_pair's_order": {"agree": 1, "disagree": 0}, "mean_difference": -0.265, "mean_absolute_difference_as_percent_of_the_mean_size": 31.2, "mean_absolute_difference_in_changes_between_members_as_percent_of_their_mean_size": 19.0}, "ωB97M-V on a cluster against r²SCAN+rVV10": {"on_each_member's_sign": {"agree": 2, "disagree": 0}, "on_each_pair's_order": {"agree": 1, "disagree": 0}, "mean_difference": 0.04, "mean_absolute_difference_as_percent_of_the_mean_size": 4.7, "mean_absolute_difference_in_changes_between_members_as_percent_of_their_mean_size": 3.4}}}, {"quantity": "the saddle's energy from the gas, in eV", "methods_and_checks": ["Plane-wave PAW DFT on slabs in VASP 6.6.1, with no zero-point terms. A learned potential proposed the structures, r²SCAN+rVV10 converged them, and any other method is a single point on those. This sort of step missed our check against measurements. Against 4 measured apparent activation energies, of silanes with silica's OH and of water with Al–CH₃, with zero-point terms added, r²SCAN+rVV10 was off by 0.27 eV on average (31% of their mean size), and too low in 2. On the same structures the error was 0.26 eV (30%) in HSE06-D3(BJ), 0.28 eV (33%) in rev-vdW-DF2, 0.48 eV (56%) in RPBE. Of 5 differences over 0.3 eV between those cases, r²SCAN+rVV10 had the right sign in 3, and was off by 0.45 eV (55%) on average. One reference was measured in supercritical CO₂, and one is our slope through two measured rates. No barrier of a metal precursor, or on a nitride, was checked. As a rough test of energies, one molecule's ligand exchanges in r²SCAN+rVV10 released this share of a whole cycle's measured heat, which includes the film's condensation: 72% for Al₂O₃. These checks, and any counts of repeated searches, are from calculations in our DFT code, another code. On our DFT code's structures for 81 cases, VASP's barriers and energies differed from that code's by a mean 0.016 eV in r²SCAN+rVV10 (1.4% of their mean size), by 0.009 eV or less in HSE06-D3(BJ) and RPBE (under 1%), and by 0.031 eV in rev-vdW-DF2 (3%). In the 38 quickest of 64 cases that were repeated whole, r²SCAN+rVV10's values differed by a median 0.013 eV (1%). But three of those searches ended with another path or site, and had values up to fourfold, or 1.5 eV, apart. RPBE has no dispersion term, so can put a state that dispersion binds, as it does a large adsorbed molecule, far too high. The methods' agreement is therefore also counted without it. A value “on a cluster” is a hybrid's on the slab, corrected to the named method on a cluster that is cut from it, and so isn't independent of that hybrid's."], "members": [{"member": "H₂O", "r²SCAN+rVV10": -0.74, "CCSD(T) on a cluster": -0.44, "HSE06-D3(BJ)": -0.65, "rev-vdW-DF2": -0.66, "RPBE": -0.14, "ωB97M-V on a cluster": -0.53}, {"member": "NH₃", "r²SCAN+rVV10": -0.73, "CCSD(T) on a cluster": -0.44, "HSE06-D3(BJ)": -0.7, "rev-vdW-DF2": -0.67, "RPBE": -0.25, "ωB97M-V on a cluster": -0.51}], "agreement": {"margin": 0.03, "all methods but CCSD(T) on a cluster and RPBE and ωB97M-V on a cluster": {"on_each_member's_sign": {"agree": 2, "disagree": 0}, "on_each_pair's_order": {"agree": 0, "disagree": 0, "too_close_to_tell": 1}}, "all methods": {"on_each_member's_sign": {"agree": 2, "disagree": 0}, "on_each_pair's_order": {"agree": 0, "disagree": 0, "too_close_to_tell": 1}}, "HSE06-D3(BJ) against r²SCAN+rVV10": {"on_each_member's_sign": {"agree": 2, "disagree": 0}, "on_each_pair's_order": {"agree": 0, "disagree": 0, "too_close_to_tell": 1}, "mean_difference": 0.06, "mean_absolute_difference_as_percent_of_the_mean_size": 8.2, "mean_absolute_difference_in_changes_between_members_as_percent_of_their_mean_size": null}, "rev-vdW-DF2 against r²SCAN+rVV10": {"on_each_member's_sign": {"agree": 2, "disagree": 0}, "on_each_pair's_order": {"agree": 0, "disagree": 0, "too_close_to_tell": 1}, "mean_difference": 0.07, "mean_absolute_difference_as_percent_of_the_mean_size": 9.5, "mean_absolute_difference_in_changes_between_members_as_percent_of_their_mean_size": null}, "CCSD(T) on a cluster against r²SCAN+rVV10": {"on_each_member's_sign": {"agree": 2, "disagree": 0}, "on_each_pair's_order": {"agree": 0, "disagree": 0, "too_close_to_tell": 1}, "mean_difference": 0.295, "mean_absolute_difference_as_percent_of_the_mean_size": 40.1, "mean_absolute_difference_in_changes_between_members_as_percent_of_their_mean_size": null}, "RPBE against r²SCAN+rVV10": {"on_each_member's_sign": {"agree": 2, "disagree": 0}, "on_each_pair's_order": {"agree": 0, "disagree": 0, "too_close_to_tell": 1}, "mean_difference": 0.54, "mean_absolute_difference_as_percent_of_the_mean_size": 73.5, "mean_absolute_difference_in_changes_between_members_as_percent_of_their_mean_size": null}, "ωB97M-V on a cluster against r²SCAN+rVV10": {"on_each_member's_sign": {"agree": 2, "disagree": 0}, "on_each_pair's_order": {"agree": 0, "disagree": 0, "too_close_to_tell": 1}, "mean_difference": 0.215, "mean_absolute_difference_as_percent_of_the_mean_size": 29.3, "mean_absolute_difference_in_changes_between_members_as_percent_of_their_mean_size": null}}}, {"quantity": "the adsorption energy, in eV", "methods_and_checks": ["Plane-wave PAW DFT on slabs in VASP 6.6.1, with no zero-point terms. A learned potential proposed the structures, r²SCAN+rVV10 converged them, and any other method is a single point on those. This sort of step missed our check against measurements. Against 4 measured apparent activation energies, of silanes with silica's OH and of water with Al–CH₃, with zero-point terms added, r²SCAN+rVV10 was off by 0.27 eV on average (31% of their mean size), and too low in 2. On the same structures the error was 0.26 eV (30%) in HSE06-D3(BJ), 0.28 eV (33%) in rev-vdW-DF2, 0.48 eV (56%) in RPBE. Of 5 differences over 0.3 eV between those cases, r²SCAN+rVV10 had the right sign in 3, and was off by 0.45 eV (55%) on average. One reference was measured in supercritical CO₂, and one is our slope through two measured rates. No barrier of a metal precursor, or on a nitride, was checked. As a rough test of energies, one molecule's ligand exchanges in r²SCAN+rVV10 released this share of a whole cycle's measured heat, which includes the film's condensation: 72% for Al₂O₃. These checks, and any counts of repeated searches, are from calculations in our DFT code, another code. On our DFT code's structures for 81 cases, VASP's barriers and energies differed from that code's by a mean 0.016 eV in r²SCAN+rVV10 (1.4% of their mean size), by 0.009 eV or less in HSE06-D3(BJ) and RPBE (under 1%), and by 0.031 eV in rev-vdW-DF2 (3%). In the 38 quickest of 64 cases that were repeated whole, r²SCAN+rVV10's values differed by a median 0.013 eV (1%). But three of those searches ended with another path or site, and had values up to fourfold, or 1.5 eV, apart. RPBE has no dispersion term, so can put a state that dispersion binds, as it does a large adsorbed molecule, far too high. The methods' agreement is therefore also counted without it. A value “on a cluster” is a hybrid's on the slab, corrected to the named method on a cluster that is cut from it, and so isn't independent of that hybrid's."], "members": [{"member": "H₂O", "r²SCAN+rVV10": -1.17, "CCSD(T) on a cluster": -1.06, "HSE06-D3(BJ)": -1.14, "rev-vdW-DF2": -1.06, "RPBE": -0.49, "ωB97M-V on a cluster": -1.13}, {"member": "NH₃", "r²SCAN+rVV10": -1.71, "CCSD(T) on a cluster": -1.66, "HSE06-D3(BJ)": -1.74, "rev-vdW-DF2": -1.61, "RPBE": -1.07, "ωB97M-V on a cluster": -1.68}], "agreement": {"margin": 0.03, "all methods but CCSD(T) on a cluster and RPBE and ωB97M-V on a cluster": {"on_each_member's_sign": {"agree": 2, "disagree": 0}, "on_each_pair's_order": {"agree": 1, "disagree": 0}}, "all methods": {"on_each_member's_sign": {"agree": 2, "disagree": 0}, "on_each_pair's_order": {"agree": 1, "disagree": 0}}, "HSE06-D3(BJ) against r²SCAN+rVV10": {"on_each_member's_sign": {"agree": 2, "disagree": 0}, "on_each_pair's_order": {"agree": 1, "disagree": 0}, "mean_difference": 0.0, "mean_absolute_difference_as_percent_of_the_mean_size": 2.1, "mean_absolute_difference_in_changes_between_members_as_percent_of_their_mean_size": 11.1}, "rev-vdW-DF2 against r²SCAN+rVV10": {"on_each_member's_sign": {"agree": 2, "disagree": 0}, "on_each_pair's_order": {"agree": 1, "disagree": 0}, "mean_difference": 0.105, "mean_absolute_difference_as_percent_of_the_mean_size": 7.3, "mean_absolute_difference_in_changes_between_members_as_percent_of_their_mean_size": 1.9}, "CCSD(T) on a cluster against r²SCAN+rVV10": {"on_each_member's_sign": {"agree": 2, "disagree": 0}, "on_each_pair's_order": {"agree": 1, "disagree": 0}, "mean_difference": 0.08, "mean_absolute_difference_as_percent_of_the_mean_size": 5.6, "mean_absolute_difference_in_changes_between_members_as_percent_of_their_mean_size": 11.1}, "RPBE against r²SCAN+rVV10": {"on_each_member's_sign": {"agree": 2, "disagree": 0}, "on_each_pair's_order": {"agree": 1, "disagree": 0}, "mean_difference": 0.66, "mean_absolute_difference_as_percent_of_the_mean_size": 45.8, "mean_absolute_difference_in_changes_between_members_as_percent_of_their_mean_size": 7.4}, "ωB97M-V on a cluster against r²SCAN+rVV10": {"on_each_member's_sign": {"agree": 2, "disagree": 0}, "on_each_pair's_order": {"agree": 1, "disagree": 0}, "mean_difference": 0.035, "mean_absolute_difference_as_percent_of_the_mean_size": 2.4, "mean_absolute_difference_in_changes_between_members_as_percent_of_their_mean_size": 1.9}}}, {"quantity": "the reaction energy, in eV", "methods_and_checks": ["Plane-wave PAW DFT on slabs in VASP 6.6.1, with no zero-point terms. A learned potential proposed the structures, r²SCAN+rVV10 converged them, and any other method is a single point on those. This sort of step missed our check against measurements. Against 4 measured apparent activation energies, of silanes with silica's OH and of water with Al–CH₃, with zero-point terms added, r²SCAN+rVV10 was off by 0.27 eV on average (31% of their mean size), and too low in 2. On the same structures the error was 0.26 eV (30%) in HSE06-D3(BJ), 0.28 eV (33%) in rev-vdW-DF2, 0.48 eV (56%) in RPBE. Of 5 differences over 0.3 eV between those cases, r²SCAN+rVV10 had the right sign in 3, and was off by 0.45 eV (55%) on average. One reference was measured in supercritical CO₂, and one is our slope through two measured rates. No barrier of a metal precursor, or on a nitride, was checked. As a rough test of energies, one molecule's ligand exchanges in r²SCAN+rVV10 released this share of a whole cycle's measured heat, which includes the film's condensation: 72% for Al₂O₃. These checks, and any counts of repeated searches, are from calculations in our DFT code, another code. On our DFT code's structures for 81 cases, VASP's barriers and energies differed from that code's by a mean 0.016 eV in r²SCAN+rVV10 (1.4% of their mean size), by 0.009 eV or less in HSE06-D3(BJ) and RPBE (under 1%), and by 0.031 eV in rev-vdW-DF2 (3%). In the 38 quickest of 64 cases that were repeated whole, r²SCAN+rVV10's values differed by a median 0.013 eV (1%). But three of those searches ended with another path or site, and had values up to fourfold, or 1.5 eV, apart. RPBE has no dispersion term, so can put a state that dispersion binds, as it does a large adsorbed molecule, far too high. The methods' agreement is therefore also counted without it. A value “on a cluster” is a hybrid's on the slab, corrected to the named method on a cluster that is cut from it, and so isn't independent of that hybrid's."], "members": [{"member": "H₂O", "r²SCAN+rVV10": -0.77, "HSE06-D3(BJ)": -0.7, "rev-vdW-DF2": -0.69, "RPBE": -0.67}, {"member": "NH₃", "r²SCAN+rVV10": -0.56, "CCSD(T) on a cluster": -0.54, "HSE06-D3(BJ)": -0.55, "rev-vdW-DF2": -0.54, "RPBE": -0.53, "ωB97M-V on a cluster": -0.56}], "agreement": {"margin": 0.03, "all methods but RPBE and CCSD(T) on a cluster and ωB97M-V on a cluster": {"on_each_member's_sign": {"agree": 2, "disagree": 0}, "on_each_pair's_order": {"agree": 1, "disagree": 0}}, "all methods": {"on_each_member's_sign": {"agree": 2, "disagree": 0}, "on_each_pair's_order": {"agree": 1, "disagree": 0}}, "HSE06-D3(BJ) against r²SCAN+rVV10": {"on_each_member's_sign": {"agree": 2, "disagree": 0}, "on_each_pair's_order": {"agree": 1, "disagree": 0}, "mean_difference": 0.04, "mean_absolute_difference_as_percent_of_the_mean_size": 6.0, "mean_absolute_difference_in_changes_between_members_as_percent_of_their_mean_size": 28.6}, "rev-vdW-DF2 against r²SCAN+rVV10": {"on_each_member's_sign": {"agree": 2, "disagree": 0}, "on_each_pair's_order": {"agree": 1, "disagree": 0}, "mean_difference": 0.05, "mean_absolute_difference_as_percent_of_the_mean_size": 7.5, "mean_absolute_difference_in_changes_between_members_as_percent_of_their_mean_size": 28.6}, "RPBE against r²SCAN+rVV10": {"on_each_member's_sign": {"agree": 2, "disagree": 0}, "on_each_pair's_order": {"agree": 1, "disagree": 0}, "mean_difference": 0.065, "mean_absolute_difference_as_percent_of_the_mean_size": 9.8, "mean_absolute_difference_in_changes_between_members_as_percent_of_their_mean_size": 33.3}}}]}